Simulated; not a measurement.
{"formula": "K2GaPuBr6", "space_group": "P2_1/c", "property": "relaxed structure and formation energy", "method": {"name": "r²SCAN+U (U = 1 eV on Pu)", "program": "dft", "known_error": "On 18 oxides and halides of Np and Pu in our tests, each left out of the fit of its elements' energies, it missed measured formation enthalpies by 0.04 eV per atom on average, but, partly against estimated enthalpies, it put some halides 0.05 to 0.27 too low."}, "notes": ["A learned potential took the relaxation's first steps, and DFT finished it. No distortion of lower symmetry was looked for, except any that an order of spins or orbitals brings, so the crystal may be unstable against one.", "The values with spin–orbit coupling rest on a further run, with no atom moved and the spins started along c. All the others leave it out.", "The hull is built from a list of measured and predicted phases of these elements, in the same method. Most of those were relaxed by a learned potential and then loosely by DFT, which in a few left the potential's cell as it was.", "The energies of the metals with a U, and of O₂, F₂ and Cl₂, each have a shift that is fitted to measured formation enthalpies.", "The density takes Pu's mass number as 244.", "A label such as Br1 counts that element's sites, in the structure's order.", "Our list of phases has no other structure of this formula, so none was compared.", "The moments on plutonium are the spins alone, without the orbital moment, which opposes the spin and is usually as large or larger. The real moments on plutonium, and their order, may be quite different, or they may vanish. With five 5f electrons plutonium's real moment is about 1 μB at most, and with six it is zero, so a larger spin here doesn't mean a larger real moment.", "Plutonium has no stable isotope, so this crystal is radioactive.", "The formation energy isn't corrected for spin–orbit coupling.", "In our tests on NpO₂ and PuO₂, the gap in r²SCAN+U was 0.9 to 1.4 eV too narrow (against the measured gaps in McCleskey et al., J. Appl. Phys. 113, 013515, 2013).", "r²SCAN+U can choose the wrong magnetic order, or give one to a crystal that really has none."], "caution": "Some of these results are doubtful; see the notes after them.", "values": {"formation_energy_eV_per_atom": -1.71, "energy_above_hull_meV_per_atom": 58, "band_gap_eV": 1.68, "gap_is_direct": false, "least_direct_gap_eV": 1.76, "density_g_per_cm3": 4.08, "volume_Å3_per_atom": 35.43, "magnetic_order": "ferromagnetic", "kind_of_order_is_decided_in_this_method": false, "net_moment_μB_per_formula_unit": 5.0, "band_gap_with_spin_orbit_eV": 1.71, "dimensions_of_bonding": 3, "is_polar": false, "nearest_neighbours_Å": {"Pu–Br": 2.87, "Ga–Br": 3.09, "K–Br": 3.3}, "neighbours": {"K": "8 Br at 3.30 to 4.09 Å [1 more Br at 4.68 Å]", "Ga": "6 Br (4 at 3.09 and 2 at 3.11 Å) [GaBr₆ octahedron, angles 86 to 94°]", "Pu": "6 Br (2 at 2.87, 2 at 2.89 and 2 at 2.90 Å) [PuBr₆ octahedron]", "Br1": "1 Pu at 2.90 Å, 1 Ga at 3.09 Å and 3 K (1 at 3.31, 1 at 3.51 and 1 at 3.83 Å)", "Br2": "1 Pu at 2.89 Å, 1 Ga at 3.11 Å and 3 K (1 at 3.36, 1 at 3.49 and 1 at 4.09 Å)", "Br3": "1 Pu at 2.87 Å, 1 Ga at 3.09 Å and 2 K at 3.30 Å"}, "lowest_mixture_of_other_formulas": [{"formula": "K2PuBr5", "space_group": "Pnma", "share_of_atoms": 0.6, "formation_energy_eV_per_atom": -2.038, "structure_is_by_analogy": true}, {"formula": "KGaBr3", "space_group": "P2_1/c", "share_of_atoms": 0.25, "formation_energy_eV_per_atom": -1.385, "structure_is_from": "OQMD"}, {"formula": "PuBr3", "space_group": "C2/m", "share_of_atoms": 0.1, "formation_energy_eV_per_atom": -1.983, "structure_is_from": "the Materials Project"}, {"formula": "Ga", "share_of_atoms": 0.05}], "energy_above_that_mixture_meV_per_atom": 58}, "structure": {"cell": {"a": 7.65, "b": 8.323, "c": 13.261, "beta": 122.95}, "sites": [["K", "4e", 0.2079, 0.0897, 0.7448], ["Ga", "2a", 0, 0, 0], ["Pu", "2d", 0.5, 0, 0.5], ["Br", "4e", 0.1326, 0.1817, 0.4408], ["Br", "4e", 0.2631, 0.7054, 0.4333], ["Br", "4e", 0.388, 0.0455, 0.2569]], "relaxed_in": "r²SCAN+U (U = 1 eV on Pu)", "before_relaxation": {"source": "a calculated one from the Alexandria database", "space_group": "P2_1/c", "cell": {"a": 7.778, "b": 8.348, "c": 13.595, "beta": 123.98}, "sites": [["K", "4e", 0.2158, 0.0812, 0.7474], ["Ga", "2a", 0, 0, 0], ["Pu", "2d", 0.5, 0, 0.5], ["Br", "4e", 0.1416, 0.1872, 0.4393], ["Br", "4e", 0.2611, 0.7078, 0.4377], ["Br", "4e", 0.3828, 0.0452, 0.2597]]}}, "notes_on_the_results": {"notes": ["Through its 6 Br, Ga shares corners with 6 Pu. Through its 6 Br, Pu shares corners with 6 Ga. That count leaves out K.", "The formation energy is relative to bcc K, α-Ga, Pu's fitted energy and solid Br₂.", "The magnetic order is undecided, since the lowest states are too close to rank with confidence. The spins lie 7.7 Å or more apart and hardly couple, so they would be paramagnetic at all but the lowest temperatures.", "The gap depends on the order: in r²SCAN+U and on the same k-points, another state, with opposed spins and no net moment, has a gap that is 0.11 eV wider.", "Occupations of the f shells' natural orbitals, out of 1 for each spin, with U = 1 eV on Pu: Pu, majority 1.00 × 2, 0.99 × 3, 0.08, 0.07 and minority 0.04 × 2, 0.03, 0.01 × 3, 0.00. These 5f orbitals are found without spin–orbit coupling, which would mix them, so the real states are combinations of them.", "The electrons with a U may settle in several states, and this is the lowest that a search found in this cell.", "The band gap is indirect, from the zone-boundary point k = (0.5, 0, 0) to the zone-boundary point k = (0.5, 0.5, −0.5). Both edges of the gap belong to the majority spin. The least direct gap within one spin lies at the zone-boundary point k = (0.5, 0, 0). Here k is in the reciprocal axes of the conventional cell."]}, "run_times": {"relaxation_and_ground_state": ["The learned potential PET-OMat, first guess at the structure, which DFT may not use (20 atoms): 13 s on 4 vCPUs (AMD EPYC).", "r²SCAN+U single point, 9 runs (spin-polarised): from 15 s (20 atoms, 12 k-points, light settings) to 1.9 min (20 atoms, 18 k-points) on 16 vCPUs (Intel Xeon), summing to 6.7 min.", "r²SCAN+U single point, 3 runs (20 atoms, spin-polarised, light settings): from 56 s (8 k-points) to 60 s (12 k-points) on 4 vCPUs (Intel Xeon), summing to 2.9 min.", "r²SCAN+U search for the lowest filling of the orbitals, 2 runs (20 atoms, 4 k-points, spin-polarised, light settings): 2.5 to 3.8 min each on 4 vCPUs (Intel Xeon).", "r²SCAN+U relaxation, 3 runs (20 atoms, spin-polarised): from 5.3 min (60 k-points, 2 steps) to 9.7 min (18 k-points, 11 steps) on 16 vCPUs (Intel Xeon), summing to 21 min.", "r²SCAN+U single point with band energies, 3 runs (20 atoms, spin-polarised): from 46 s (12 k-points, bands at 11 k-points) to 1.9 min (60 k-points, bands at 48 k-points) on 16 vCPUs (Intel Xeon), summing to 4.2 min.", "r²SCAN+U+SOC single point with band energies (20 atoms, 12 k-points, bands at 11 k-points): 11 min on 16 vCPUs (Intel Xeon).", "Together these used 12 vCPU-hours."]}}